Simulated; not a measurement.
{"film": "amorphous In–Ga oxide (In:Ga = 1:5)", "defect": "one added H", "method": "Plane-wave PAW DFT in VASP 6.6.1, with the potentials In_d, Ga_d_GW, Zn, O and H, at 450 eV, in a periodic amorphous cell of about 72 metal atoms, made self-consistent at the one k-point (¼, ¼, ¼). Each run begins with a rough one in PBEsol, which in a charged cell gives a BRMIX warning, as it starts from neutral atoms. Every run is a single point at a structure that r²SCAN relaxed in our DFT code, in a cell that a learned potential had quenched. A defect's structure is a minimum from a search about one site. It needn't be the lowest there, nor its charge the stable one. The cell has one defect for about 100 O, and a uniform background cancels any charge. Its O are matched to the perfect film's by the least movement, which also names any vacant site, and a distance from the defect is from the nearest of that site and its H. r²SCAN and LAK are meta-GGAs, and HSE06 is a screened hybrid. A quadrupole coupling, as NMR sees it, is C_Q = eQV_zz/h, where V_zz is the largest principal value in size of the electric field gradient at the nucleus, with the atoms at rest and no spin. η is that tensor's asymmetry, from 0 to 1, and near 1 the sign of C_Q means little. Q is 2.85783 for ²H, −25.58 for ¹⁷O, 772 for ¹¹⁵In, 107 for ⁷¹Ga and 122 for ⁶⁷Zn, in mb (Pyykkö, Mol. Phys. 116, 1328, 2018), the last good to 8%. The cores are frozen, so their polarisation is left out. The atoms described are any H, any hydroxyl's O, the nearest metal to any H on metal and, where electrons are trapped, the nearby metal or pair of metals whose spheres gain most s electrons in r²SCAN. Beside an H, those must also match the metals that hold the electrons in our DFT code. If that leaves no O or no metal, the most changed one is added, which is that within 4 Å whose 1s level the defect moves most, up or down. In, Ga and Zn count as bonded to O within 2.65, 2.35 and 2.5 Å, and to H within 2.45, 2.2 and 2.25, and H to O within 1.3.", "film's_making": "The film is modelled by 8 cubic, periodic and stoichiometric cells of 180 atoms, with no surface and no hydrogen of their own. A learned potential cooled each from a melt, at 10 K/ps from 1,900 to 700 K, at no pressure. r²SCAN relaxed the cells to zero pressure, though a cube keeps a shear stress of about 1 GPa, and aged them: it put a vacancy (neutral, and +2) or a proton at each O, or a hydride beside each metal atom, relaxed, undid that and relaxed again, and kept any form that was over 0.04 eV lower with no O–O or metal–metal bond. A wider search can still find lower ones. A sputtered or ALD film isn't made so, and its structure may differ.", "known_errors": "Against PySCF's r²SCAN with all electrons in 11 small molecules, the gradients at In, Ga and Zn were on average 10 to 12% too small with the usual potentials, and 2 to 4% with semicore ones, which free the next s and p shells. With either they were about 4% too small at O, and 3% too large at H. In four cells of amorphous InGaZnO₄, semicore potentials raised In's by 10%, Ga's by 9% and Zn's by 4%. No value here is corrected for that. In five defects' cells with the usual potentials, a cutoff of 600 eV or four k-points moved an element's in r²SCAN by under 1% on average. No larger cell was tried, and no second code has repeated a film.", "lab_check": "Against seven measured couplings of Zn, Ga and O in crystalline oxides and hydroxides, r²SCAN's median miss was 20%, which misses our bar of 15%, LAK's 20% and HSE06's 18%. r²SCAN's were 20 to 26% too small at three Ga, 43% at the one Zn, and up to 17% too large at three O. With semicore potentials, which we tried afterwards, its median miss was 18%. We found none at In or H, or in a film.", "series": "Quadrupole couplings: added H atoms in amorphous In–Ga oxide (In:Ga = 1:5)", "cell": {"name": "cell 4, site 110", "atoms_with_no_defect": "In12 Ga60 O108", "side_Å": 13.06, "film's_density_g/cm³": 5.5}, "charge": "−1", "hydrogen_is": "a hydroxyl", "atoms_within_4_Å_of_the_defect_or_described_below,_by_their_numbers_in_this_cell,_xyz_in_Å": "H 180: 0.00 0.00 0.00; O 126: -0.32 -0.30 0.86; O 137: 1.69 1.67 0.22; O 165: 1.75 -0.55 -1.68; Ga 58: -0.21 0.91 2.41; O 111: -2.45 0.35 -0.85; Ga 15: 2.61 0.13 -0.14; Ga 56: -2.55 -0.35 0.86; Ga 54: -0.33 -2.31 1.48; O 152: 0.04 -2.77 -0.34; Ga 40: 0.87 -2.13 -1.93; In 3: 0.22 2.98 -0.41; O 144: -0.20 2.16 -2.33; Ga 17: -1.83 1.33 -2.27; O 110: -2.22 1.09 2.08; O 129: -0.15 2.75 1.78; O 141: 2.88 -1.20 1.11; O 83: 1.64 0.85 2.81; O 84: -2.17 -1.95 1.73; O 109: 0.28 -1.49 3.04; O 82: -0.49 -1.78 -3.16; Ga 28: 2.41 2.34 1.92; Ga 43: -2.04 2.90 1.62; O 98: -1.82 3.46 -0.16; O 159: -2.87 -2.67 -0.73; Ga 60: -1.41 -3.78 -1.06; Ga 19: -1.75 -3.19 -3.41", "about_this_form": ["A wider search in r²SCAN has since found a lower form at this site and charge.", "Its H is bonded as at charge +1, and metals nearby trap the two further electrons. Except in Ga-rich films with no In, such forms nearly always lie over their site's form at +1 in HSE06, even with the Fermi level at the conduction edge.", "The film doesn't go back once this defect is undone, so its changes include a lasting rearrangement."], "nuclei": [{"nucleus": "²H of atom 180", "is": "a hydroxyl's H", "neighbours_(and_how_many_O_each_metal_has)": "nearest O at 0.964 and 2.39 Å; its O has Ga at 1.97 Å (5 O), Ga at 2.10 Å (5 O), Ga at 2.23 Å (5 O)", "C_Q_MHz": {"r²SCAN": 0.301, "LAK": 0.302, "HSE06": 0.303}, "η": {"r²SCAN": 0.03, "LAK": 0.03, "HSE06": 0.03}}, {"nucleus": "¹⁷O of atom 126", "is": "a hydroxyl's O", "neighbours_(and_how_many_O_each_metal_has)": "Ga at 1.97 Å (5 O), Ga at 2.10 Å (5 O), Ga at 2.23 Å (5 O); H at 0.964 Å", "from_the_defect_Å": 0.96, "in_the_perfect_film": "Ga at 1.87 Å (5 O), Ga at 1.96 Å (5 O), Ga at 1.99 Å (5 O)", "moved_from_there_Å": 0.14, "in_the_perfect_film_in_r²SCAN": {"C_Q_MHz": 3.36, "η": 0.86}, "C_Q_MHz": {"r²SCAN": -7.05, "LAK": -7.28, "HSE06": -7.07}, "η": {"r²SCAN": 0.52, "LAK": 0.48, "HSE06": 0.53}}, {"nucleus": "⁷¹Ga of atom 60", "is": "a metal with a share of the trapped electrons", "neighbours": "O at 1.85, 1.86 and 1.92 Å; nearest metal Ga at 2.44 Å", "from_the_defect_Å": 4.18, "in_the_perfect_film": "O at 1.79, 1.83, 1.88 and 1.91 Å; nearest metal Ga at 3.03 Å", "moved_from_there_Å": 0.83, "s_electrons_gained_in_r²SCAN": 0.11, "in_the_perfect_film_in_r²SCAN": {"C_Q_MHz": 20.2, "η": 0.61}, "C_Q_MHz": {"r²SCAN": -19.7, "LAK": -21.0, "HSE06": -20.8}, "η": {"r²SCAN": 0.43, "LAK": 0.39, "HSE06": 0.4}}, {"nucleus": "⁷¹Ga of atom 19", "is": "a metal with a share of the trapped electrons", "neighbours": "O at 1.85, 1.91 and 1.98 Å; nearest metal Ga at 2.44 Å", "from_the_defect_Å": 4.99, "in_the_perfect_film": "O at 1.82, 1.83, 1.85 and 1.86 Å; nearest metal Ga at 2.77 Å", "moved_from_there_Å": 0.57, "s_electrons_gained_in_r²SCAN": 0.09, "in_the_perfect_film_in_r²SCAN": {"C_Q_MHz": 27.5, "η": 0.37}, "C_Q_MHz": {"r²SCAN": -30.5, "LAK": -31.5, "HSE06": -31.8}, "η": {"r²SCAN": 0.65, "LAK": 0.64, "HSE06": 0.65}}], "other_atoms_within_4_Å": {"columns": "the atom (and its neighbours), its distance from the defect in Å, C_Q in MHz in the perfect film in r²SCAN, the same here in r²SCAN, LAK and HSE06, and η here in r²SCAN", "rows": ["O 137 (InGa2) 2.39 6.06 5.86 5.55 6.01 0.66", "O 165 (Ga3) 2.49 4.67 4.26 3.92 4.45 0.20", "Ga 58 (5 O) 2.58 -18.3 16.0 16.3 16.3 0.28", "O 111 (InGa2) 2.62 -4.34 5.09 -4.75 5.30 0.98", "Ga 15 (5 O, was 4 O) 2.62 18.4 15.5 15.7 16.0 0.81", "Ga 56 (5 O) 2.71 9.6 -15.4 -15.7 -16.0 0.56", "Ga 54 (5 O) 2.76 -13.5 -16.2 -16.4 -16.8 0.87", "O 152 (Ga3) 2.79 6.78 6.04 5.71 6.21 0.62", "Ga 40 (4 O) 3.00 14.1 14.4 14.3 14.8 0.50", "In 3 (5 O) 3.01 -161 -102 -103 -108 0.75", "O 144 (In2Ga) 3.19 5.71 5.69 5.20 5.99 0.26", "Ga 17 (4 O) 3.20 -18.4 -16.3 -16.3 -17.0 0.34", "O 110 (Ga3) 3.23 4.16 -3.86 -3.70 -3.96 0.95", "O 129 (InGa2) 3.28 1.80 1.59 1.42 1.72 0.20", "O 141 (InGa2) 3.31 6.42 6.05 5.72 6.22 0.33", "O 83 (In2Ga2) 3.36 2.23 2.42 2.32 2.47 0.35", "O 84 (InGa2) 3.39 4.05 4.24 4.05 4.40 0.48", "O 109 (InGa2) 3.39 5.62 4.40 4.19 4.53 0.79", "O 82 (Ga3) 3.66 6.48 5.98 5.61 6.18 0.35", "Ga 28 (5 O) 3.87 26.0 28.5 28.9 29.2 0.55", "Ga 43 (4 O) 3.90 -17.0 19.2 19.4 19.9 0.90", "O 98 (InGa2) 3.92 5.14 4.87 4.60 5.06 0.19", "O 159 (InGa2, was Ga3) 3.99 5.06 2.45 2.29 2.48 0.50"]}, "run_times": ["r²SCAN ground state, with core levels and field gradients, in VASP, 2 runs (180 to 181 atoms): 505 to 686 s each on 16 vCPUs (AMD EPYC, Intel Xeon).", "LAK ground state, with core levels and field gradients, in VASP (181 atoms): 635 s on 16 vCPUs (AMD EPYC).", "HSE06 ground state, with core levels and field gradients, in VASP (181 atoms): 3,547 s on 16 vCPUs (AMD EPYC)."]}